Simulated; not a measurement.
{"material": "A free film of monoclinic (P2₁/c) HfO2 with (-111) faces, 6 layers of cations thick, at its crystal's own lattice, with 2 × (H2O taken up) on each face of the cell, doped with 1 × (1 Si for Hf) in the cell", "series": ["A free film of monoclinic (P2₁/c) HfO2 with (-111) faces, 6 layers of cations thick, at its crystal's own lattice, with both faces ended alike, doped with 1 × (1 Si for Hf) in the cell. What changes is the ending.", "A free film of a compound in the phase monoclinic (P2₁/c) with (-111) faces, 6 layers of cations thick, at its crystal's own lattice, with 2 × (H2O taken up) on each face of the cell, doped with 1 × (1 Si for the host's cation) in the cell. What changes is the compound.", "A free film of monoclinic (P2₁/c) HfO2 with (-111) faces, 6 layers of cations thick, at its crystal's own lattice, with 2 × (H2O taken up) on each face of the cell, doped with 1 × (a dopant's neutral group) in the cell. What changes is the dopant.", "A free film of HfO2, 6 layers of cations thick, with 4 in each, at its crystal's own lattice, with 2 × (H2O taken up) on each face of the cell, doped with 1 × (1 Si for Hf) in the cell. What changes is the phase and its face."], "method": "Plane-wave PAW DFT in VASP 6.6.1, with static nuclei and a 600 eV cutoff, on a neutral periodic film of Hf23SiO52H8 with 14 Å of vacuum and a dipole correction. It was cut from the crystal's r²SCAN+rVV10 structure (indexed on a cell of 5.087, 5.183 and 5.249 Å at 90.0°, 99.3° and 90.0°), with a face of 6.693 × 7.262 Å at 63.7°. Energies are on a 1×2 k-mesh that is shifted off Γ. Levels are on a 2×2 one with Γ, which can miss a band's edge, and so are HSE06's energies, as differences from r²SCAN+rVV10's. One-shot HSE06 is HSE06's energy and levels on r²SCAN+rVV10's orbitals, without self-consistency. There is no vibrational energy, substrate or electrode. The cell has 24 cation sites, 4 in each layer, so the dopants aren't dilute. At each depth the learned potential PET-MAD, with an electrostatic term of ours, searched their sites and surroundings, from the undoped film's r²SCAN+rVV10 structure. The dopants stay in the named layers of cations, or for an anion beside them, and anything that only balances their charge may lie about a layer further. The middle is only 2 layers under a face's, so it isn't the bulk. It is both central layers, which dopants may share, so the sign of the vacuum's step there can depend on which the search took. The faces' water and hydroxyls start as in the undoped film. Their protons may move, and their O may be replaced or taken, but they weren't otherwise searched again. A vacancy is the undoped film's site that ends empty, so one at an adsorbed water's or hydroxyl's place means that this has filled the vacancy in the lattice. r²SCAN+rVV10 relaxed the lowest few, with every atom free and steps from PET-MAD, and the other functionals' values are single points on the lowest that keeps the phase, or failing that the lowest. For the solution energy the undoped film takes up 1 cation of α-cristobalite and gives off 1 cation of monoclinic HfO2. By our own mark, a doped film keeps its phase if the bonds of the half of its cations that lie furthest from the dopants are, as vectors, within 0.16 Å of the undoped film's on average.", "known_errors": ["r²SCAN+rVV10's segregation energies, against 4 estimated from annealed surfaces (Y in ZrO2 and Al2O3, Ca in MgO and Mg in Al2O3): 143% off on average (our mark is 50%), and 3 are too large in size; 4 of 4 have the right sign. This missed our marks. Their trends across dopants, and the solution energies, are unchecked.", "The crystals' ionisation energies in HSE06, one-shot or self-consistent, against 9 from photoemission on oxides and GaN: 7% off on average (our mark is 10%), and 3 are too large in size; the changes between them are 71% off (mark 50%), and 24 of 27 go the right way. This missed our marks.", "A search with twice the effort, from another seed, found a lower form, by over 0.05 eV a cell, in 3 of 35 of the dopants' depths that keep their phase. The largest gain was 1.05 eV a cell, or 70% of their mean solution energy.", "With hydrogen on the faces, the levels depend on which of several nearly tied arrangements is lowest. In 33 of our first 94 watered films with several forms, those within 0.1 eV of each other differed by over 0.5 eV in the vacuum's step, and by up to 1.9 eV, or 30% of an ionisation energy.", "In PBEsol, Quantum ESPRESSO's energies for each area differ from VASP's by 1.1% on average, in 82 of our bare films.", "On average over the 348 of our bare HfO2 films that had both, one-shot HSE06 differs from self-consistent HSE06 by 0.3% in the energy for each area, +0.05 eV (+0.6%) in the ionisation energy and +0.13 eV (+2.5%) in the gap.", "Another code, our DFT code, with its own PAW files, puts the polar, antipolar and tetragonal crystals' r²SCAN+rVV10 energies over the monoclinic's within 2.1 meV per cation of VASP's, and within 3.5%.", "A dopant's own empty level may be further off. One-shot gaps are wider than self-consistent ones by 10% in TiO2, 32% in CeO2, and within 5% of them in our other compounds that had both.", "A doped film often has several nearly tied forms, and which is lowest can change the vacuum's step by 1 eV, or as much as its whole size."], "doubts": ["Some of these results are doubtful; see the notes after them."], "thickness_at_the_crystal's_density_nm": 1.88, "segregation_energy_eV_per_Si": {"about": "The film's energy with the dopants there, over that with them in its middle.", "in the top layer": {"r²SCAN+rVV10": -1.315, "r²SCAN": -1.327, "PBEsol": -1.153, "LDA": -1.35, "one-shot HSE06": -1.385, "methods_agree_on_the_sign": "yes"}, "in the second layer": {"r²SCAN+rVV10": -0.281, "r²SCAN": -0.331, "PBEsol": -0.106, "LDA": -0.142, "one-shot HSE06": -0.375, "methods_agree_on_the_sign": "yes"}}, "about_the_edges": "Against the vacuum beside each face. The film's own edges are its last filled and first empty levels, wherever in the film they lie.", "the_undoped_film's_own_edges_eV": {"r²SCAN+rVV10": {"top": {"ionisation_energy": 6.5, "electron_affinity": 1.89}, "bottom": {"ionisation_energy": 6.51, "electron_affinity": 1.89}, "gap": 4.61}, "one-shot HSE06": {"top": {"ionisation_energy": 7.24, "electron_affinity": 1.43}, "bottom": {"ionisation_energy": 7.24, "electron_affinity": 1.43}, "gap": 5.81}}, "about_the_sites": "Coordinations are Hoppe's effective ones, with their weighted bond lengths, and charges are Bader's.", "with_the_dopants": {"in the top layer": {"search": "PET-MAD relaxed 453 starts, of which 0 left the phase, and r²SCAN+rVV10 relaxed 5. Of PET-MAD's starts, 5 came from the forms that like dopants or hosts take. The others ended +0.04, +0.04, +0.14 and +0.28 eV from this one.", "r²SCAN+rVV10_change_in_the_bonds_far_from_them_A": 0.01, "that_change_in_each_layer_from_the_top_A": [0.49, 0.09, 0.04, 0.02, 0.01, 0.0], "solution_energy_eV_per_Si": {"r²SCAN+rVV10": 0.821, "r²SCAN": 0.932, "PBEsol": 0.731, "LDA": 0.409, "one-shot HSE06": 0.98, "methods_agree_on_the_sign": "yes"}, "change_from_the_undoped_film_in_the_top's_vacuum_over_the_bottom's_eV": {"r²SCAN+rVV10": 0.87, "r²SCAN": 0.88, "PBEsol": 0.8, "LDA": 0.79}, "the_film's_own_edges_eV": {"r²SCAN+rVV10": {"top": {"ionisation_energy": 7.39, "electron_affinity": 2.76}, "bottom": {"ionisation_energy": 6.51, "electron_affinity": 1.89}, "gap": 4.63}, "one-shot HSE06": {"top": {"ionisation_energy": 8.13, "electron_affinity": 2.29}, "bottom": {"ionisation_energy": 7.25, "electron_affinity": 1.42}, "gap": 5.83}}, "r²SCAN+rVV10_sites": [{"what": "Si", "depth_under_the_top_layer_A": 0.18, "coordination": 4.0, "bond_A": 1.626, "bader_charge_e": 3.21}]}, "in the second layer": {"search": "PET-MAD relaxed 351 starts, of which 0 left the phase, and r²SCAN+rVV10 relaxed 4. Of PET-MAD's starts, 3 came from the forms that like dopants or hosts take. The others ended +0.09, +0.18 and +0.19 eV from this one.", "r²SCAN+rVV10_change_in_the_bonds_far_from_them_A": 0.03, "that_change_in_each_layer_from_the_top_A": [0.31, 0.63, 0.14, 0.06, 0.02, 0.01], "solution_energy_eV_per_Si": {"r²SCAN+rVV10": 1.854, "r²SCAN": 1.928, "PBEsol": 1.779, "LDA": 1.617, "one-shot HSE06": 1.99, "methods_agree_on_the_sign": "yes"}, "change_from_the_undoped_film_in_the_top's_vacuum_over_the_bottom's_eV": {"r²SCAN+rVV10": -0.69, "r²SCAN": -0.69, "PBEsol": -0.66, "LDA": -0.65}, "the_film's_own_edges_eV": {"r²SCAN+rVV10": {"top": {"ionisation_energy": 5.86, "electron_affinity": 1.35}, "bottom": {"ionisation_energy": 6.55, "electron_affinity": 2.04}, "gap": 4.51}, "one-shot HSE06": {"top": {"ionisation_energy": 6.6, "electron_affinity": 0.84}, "bottom": {"ionisation_energy": 7.29, "electron_affinity": 1.53}, "gap": 5.76}}, "r²SCAN+rVV10_sites": [{"what": "Si", "depth_under_the_top_layer_A": 2.51, "coordination": 4.0, "bond_A": 1.627, "bader_charge_e": 3.22}]}, "in the middle": {"search": "PET-MAD relaxed 224 starts, of which 0 left the phase, and r²SCAN+rVV10 relaxed 3. Of PET-MAD's starts, 5 came from the forms that like dopants or hosts take. The others ended +0.05 and +0.06 eV from this one.", "r²SCAN+rVV10_change_in_the_bonds_far_from_them_A": 0.04, "that_change_in_each_layer_from_the_top_A": [0.04, 0.13, 0.3, 0.14, 0.06, 0.03], "solution_energy_eV_per_Si": {"r²SCAN+rVV10": 2.135, "r²SCAN": 2.26, "PBEsol": 1.884, "LDA": 1.759, "one-shot HSE06": 2.365, "methods_agree_on_the_sign": "yes"}, "change_from_the_undoped_film_in_the_top's_vacuum_over_the_bottom's_eV": {"r²SCAN+rVV10": 0.06, "r²SCAN": 0.06, "PBEsol": 0.06, "LDA": 0.05}, "the_film's_own_edges_eV": {"r²SCAN+rVV10": {"top": {"ionisation_energy": 6.42, "electron_affinity": 1.82}, "bottom": {"ionisation_energy": 6.36, "electron_affinity": 1.76}, "gap": 4.6}, "one-shot HSE06": {"top": {"ionisation_energy": 7.18, "electron_affinity": 1.36}, "bottom": {"ionisation_energy": 7.12, "electron_affinity": 1.3}, "gap": 5.82}}, "r²SCAN+rVV10_sites": [{"what": "Si", "depth_under_the_top_layer_A": 6.08, "coordination": 5.3, "bond_A": 1.813, "bader_charge_e": 3.2}]}}, "r²SCAN+rVV10_structure_with_the_dopants_in_the_top_layer": {"cell_A": [[6.693, 0.0, 0.0], [3.221, 6.509, 0.0], [0.0, 0.0, 34.8]], "fractional_positions": {"H": "0.2875 0.3070 0.7995; 0.4196 0.9920 0.7736; 0.8177 0.0284 0.7670; 0.5595 0.3877 0.7620; 0.0066 0.5251 0.2230; 0.4804 0.1847 0.2063; 0.7350 0.0314 0.2047; 0.1736 0.1250 0.2005", "O": "0.2491 0.2356 0.7798; 0.4880 0.8543 0.7606; 0.7147 0.2712 0.7570; 0.3321 0.5339 0.7566; 0.9011 0.8901 0.7559; 0.8578 0.5031 0.7225; 0.0977 0.1231 0.7220; 0.4995 0.1382 0.7046; 0.0735 0.6811 0.6976; 0.4587 0.7534 0.6909; 0.7800 0.2532 0.6739; 0.1619 0.3396 0.6595; 0.7211 0.8611 0.6538; 0.4018 0.5053 0.6363; 0.1277 0.8909 0.6334; 0.8085 0.5324 0.6157; 0.3671 0.0561 0.6106; 0.7361 0.1667 0.6016; 0.0970 0.6015 0.5794; 0.4619 0.7124 0.5694; 0.0229 0.2352 0.5647; 0.7022 0.8832 0.5498; 0.4275 0.2607 0.5410; 0.1074 0.9082 0.5260; 0.6700 0.4284 0.5202; 0.0291 0.5473 0.5092; 0.4037 0.9646 0.4902; 0.7631 0.0826 0.4796; 0.3246 0.6060 0.4736; 0.0052 0.2529 0.4597; 0.7288 0.6302 0.4491; 0.4111 0.2770 0.4352; 0.9704 0.8009 0.4299; 0.3294 0.9203 0.4196; 0.7067 0.3344 0.3993; 0.0656 0.4532 0.3890; 0.6254 0.9760 0.3833; 0.3087 0.6222 0.3689; 0.0319 0.9999 0.3600; 0.7118 0.6479 0.3448; 0.2702 0.1729 0.3392; 0.6406 0.2778 0.3281; 0.0050 0.7071 0.3097; 0.3675 0.8300 0.3004; 0.9256 0.3531 0.2922; 0.6039 0.9916 0.2739; 0.3330 0.3747 0.2717; 0.0242 0.0083 0.2560; 0.5633 0.5510 0.2513; 0.9499 0.6584 0.2356; 0.2399 0.1918 0.2162; 0.6355 0.1761 0.2076", "Hf": "0.2303 0.8085 0.7337; 0.2145 0.3650 0.7268; 0.7109 0.8231 0.7148; 0.5169 0.1990 0.6462; 0.0495 0.6444 0.6374; 0.4822 0.7456 0.6326; 0.0086 0.1979 0.6254; 0.8240 0.5730 0.5546; 0.3495 0.0191 0.5474; 0.7810 0.1232 0.5434; 0.3065 0.5707 0.5348; 0.1247 0.9429 0.4648; 0.6516 0.3892 0.4568; 0.0839 0.4926 0.4518; 0.6079 0.9412 0.4448; 0.4295 0.3122 0.3735; 0.9525 0.7602 0.3673; 0.3844 0.8657 0.3622; 0.9112 0.3100 0.3537; 0.7215 0.6865 0.2837; 0.2466 0.1355 0.2752; 0.6888 0.2393 0.2698; 0.2126 0.6869 0.2672", "Si": "0.8374 0.2881 0.7184"}}, "notes_on_the_results": {"doubts": ["With the host's own atoms put back, the film with the dopants in the top layer relaxes in PET-MAD to 0.61 eV over the undoped film, so its values probably include a lasting rearrangement of the host or its protons."]}, "run_times": ["a crystal's r²SCAN+rVV10 relaxation in VASP, with steps from PET-MAD (12 atoms): 473 s on 16 vCPUs (AMD EPYC).", "a search of the faces with the learned potential PET-MAD, 4 runs (72 to 84 atoms): 205 to 496 s each on 16 vCPUs (AMD EPYC).", "a film's r²SCAN+rVV10 relaxation in VASP, with steps from PET-MAD, 16 runs (72 to 84 atoms): 833 to 2,397 s each on 16 vCPUs (AMD EPYC, Intel Xeon).", "a search of the dopants' sites with the learned potential PET-MAD, 10 runs (84 atoms): 160 to 370 s each on 32 vCPUs (AMD EPYC, Intel Xeon).", "a search of the dopants' sites with the learned potential PET-MAD, 4 runs (84 atoms): 24 to 159 s each on 8 vCPUs (AMD EPYC, Intel Xeon).", "a film's single points in VASP, in r²SCAN+rVV10, r²SCAN, PBEsol and the LDA, with Bader's charges by critic2, 4 runs (84 atoms): 1,506 to 2,134 s each on 16 vCPUs (AMD EPYC, Intel Xeon).", "a film's one-shot HSE06 single point in VASP, after one in r²SCAN+rVV10, 4 runs (84 atoms): 1,363 to 1,534 s each on 32 vCPUs (AMD EPYC, Intel Xeon).", "a crystal's single points in VASP, in r²SCAN+rVV10, r²SCAN, PBEsol and the LDA, with Bader's charges by critic2, 2 runs (12 atoms): 203 to 213 s each on 8 vCPUs (AMD EPYC).", "a crystal's one-shot HSE06 single point in VASP, after one in r²SCAN+rVV10, 3 runs (12 atoms): 104 to 283 s each on 8 vCPUs (AMD EPYC).", "a crystal's r²SCAN+rVV10 relaxation in VASP, with steps from PET-MAD (12 atoms): 447 s on 8 vCPUs (AMD EPYC).", "a crystal's single points in VASP, in r²SCAN+rVV10, r²SCAN, PBEsol and the LDA, with Bader's charges by critic2 (12 atoms): 176 s on 16 vCPUs (AMD EPYC)."]}